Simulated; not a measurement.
{"formula": "Ni3Pd12Zn", "space_group": "P4/mmm", "property": "relaxed structure and formation energy", "method": {"name": "r²SCAN", "program": "dft", "known_error": "On magnetic metals in our tests, it missed measured formation enthalpies by 0.08 eV per atom and volumes by 2% on average. Its competing phases and elements may have used any of our builds. Put on one zero, their energies agreed within 0.13 meV per atom in nine of ten, but about one magnetic run in fifty ended in another state."}, "notes": ["A learned potential took the relaxation's first steps, and DFT finished it. No distortion of lower symmetry was looked for, except any that an order of spins or orbitals brings, so the crystal may be unstable against one.", "The hull is built from a list of measured and predicted phases of these elements, in the same method. Most of those were relaxed by a learned potential and then loosely by DFT, which in a few left the potential's cell as it was.", "In our tests the cohesive energies of 22 transition metals missed by 0.4 eV per atom on average, and a compound carries its elements' errors in proportion.", "The states at the Fermi level are averaged over about 0.1 eV.", "A label such as Ni1 counts that element's sites, in the structure's order.", "The formation energy is relative to ferromagnetic fcc Ni, fcc Pd (ferromagnetic in r²SCAN, unlike the real metal; the moments lower that metal by about 10 meV per Pd atom) and hcp Zn.", "Our list of phases has no other structure of this formula, so none was compared.", "r²SCAN can give a metal moments that are too large, or that the real one lacks, and can choose the wrong order."], "caution": "Some of these results are doubtful; see the notes after them.", "values": {"formation_energy_eV_per_atom": -0.058, "energy_above_hull_meV_per_atom": 49, "cohesive_energy_eV_per_atom": 4.1, "band_gap_eV": 0.0, "states_at_fermi_level_per_eV_per_atom": 1.2, "unenhanced_sommerfeld_coefficient_mJ_per_K2_per_mol_of_atoms": 2.83, "density_g_per_cm3": 11.14, "volume_Å3_per_atom": 14.14, "magnetic_order": "ferromagnetic", "kind_of_order_is_decided_in_this_method": false, "net_moment_μB_per_formula_unit": 6.2, "dimensions_of_bonding": 3, "is_polar": false, "nearest_neighbours_Å": {"Ni–Pd": 2.69, "Pd–Pd": 2.7, "Pd–Zn": 2.71}, "neighbours": {"Ni1 and Ni2": "12 Pd at 2.69 to 2.71 Å [cuboctahedron]", "Pd1, Pd3 and Pd4": "8 Pd at 2.70 to 2.71 Å and 4 Ni at 2.69 to 2.71 Å [cuboctahedron]", "Pd2": "4 Zn at 2.71 Å and 8 Pd at 2.75 Å [cuboctahedron]", "Pd5": "8 Pd (6 at 2.71 and 2 at 2.75 Å), 2 Ni at 2.71 Å and 2 Zn at 2.75 Å [cuboctahedron]", "Zn": "12 Pd (4 at 2.71 and 8 at 2.75 Å) [cuboctahedron]"}, "shortest_distances_of_other_pairs_Å": {"Ni–Ni": 3.8, "Zn–Zn": 3.84, "Ni–Zn": 3.89}, "lowest_mixture_of_other_formulas": [{"formula": "NiPd3", "space_group": "P4/mmm", "share_of_atoms": 0.75, "formation_energy_eV_per_atom": -0.023, "structure_is_by_analogy": true}, {"formula": "Pd2Zn", "space_group": "Pnma", "share_of_atoms": 0.156, "formation_energy_eV_per_atom": -0.48, "structure_is_from": "the Materials Project"}, {"formula": "Pd8Zn", "space_group": "I4/mmm", "share_of_atoms": 0.094, "formation_energy_eV_per_atom": -0.166, "structure_is_from": "OQMD"}], "energy_above_that_mixture_meV_per_atom": 49}, "structure": {"cell": {"a": 3.836, "c": 15.38}, "sites": [["Ni", "1a", 0, 0, 0], ["Ni", "2g", 0, 0, 0.2474], ["Pd", "1c", 0.5, 0.5, 0], ["Pd", "1d", 0.5, 0.5, 0.5], ["Pd", "2h", 0.5, 0.5, 0.2481], ["Pd", "4i", 0, 0.5, 0.1244], ["Pd", "4i", 0, 0.5, 0.3721], ["Zn", "1b", 0, 0, 0.5]], "relaxed_in": "r²SCAN", "before_relaxation": {"source": "a calculated one from the Alexandria database", "space_group": "P4/mmm", "cell": {"a": 3.882, "c": 15.503}, "sites": [["Ni", "1a", 0, 0, 0], ["Ni", "2g", 0, 0, 0.2474], ["Pd", "1c", 0.5, 0.5, 0], ["Pd", "1d", 0.5, 0.5, 0.5], ["Pd", "2h", 0.5, 0.5, 0.248], ["Pd", "4i", 0, 0.5, 0.1239], ["Pd", "4i", 0, 0.5, 0.3723], ["Zn", "1b", 0, 0, 0.5]]}}, "notes_on_the_results": {"notes": ["The magnetic order is undecided, since the lowest states are too close to rank with confidence."]}, "run_times": {"relaxation_and_ground_state": ["The learned potential PET-OMat, first guess at the structure, which DFT may not use (16 atoms): 13 s on 4 vCPUs (Intel Xeon).", "r²SCAN single point, 12 runs (16 atoms, spin-polarised): from 58 s (36 k-points) to 8.4 min (200 k-points, light settings) on 4 vCPUs (Intel Xeon), summing to 55 min.", "r²SCAN single point, 18 runs (spin-polarised, light settings): from 94 s (32 atoms, 100 k-points) to 4.3 min (16 atoms, 200 k-points) on 16 vCPUs (Intel Xeon), summing to 44 min.", "r²SCAN relaxation (16 atoms, 196 k-points, spin-polarised, 4 steps): 2.1 min on 16 vCPUs (Intel Xeon).", "r²SCAN single point, 13 runs (16 atoms, 200 k-points, light settings): from 19 s to 2.1 min (spin-polarised) on 4 vCPUs (Intel Xeon), summing to 17 min.", "r²SCAN single point, 20 runs (spin-polarised): from 22 s (16 atoms, 200 k-points, light settings) to 2.0 min (32 atoms, 100 k-points, light settings) on 16 vCPUs, summing to 21 min.", "r²SCAN relaxation, 3 runs (32 atoms, spin-polarised, 4 steps): from 73 s (100 k-points) to 4.0 min (432 k-points) on 16 vCPUs (Intel Xeon), summing to 6.7 min.", "r²SCAN single point with band energies (16 atoms, 864 k-points, bands at 111 k-points, spin-polarised): 2.0 min on 16 vCPUs (Intel Xeon).", "Together these used 25 vCPU-hours."]}}